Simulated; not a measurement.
{"formula": "Co4Al3Ge", "space_group": "Pmmm", "property": "barrier to an atom's migration", "of": {"atom": "Co", "mechanism": "interstitial", "path": "the easiest"}, "method": {"name": "r²SCAN in a supercell, on paths from nudged elastic bands in the learned potential PET-OMat", "program": "The DFT code, with UPET 0.3.1 and ASE 3.30 for the paths", "known_error": "For self-interstitials in our tests, plain r²SCAN was within 0.06 eV of the measured barrier in four pure metals, and 0.8 eV above it in platinum."}, "notes": ["The barrier is the least energy, above the lowest form of one isolated interstitial, at which the hops that were found join into an endless path. The energy to make the interstitial, its binding to other defects, and zero-point motion are left out.", "The supercell has 64 atoms and repeats every 9.9 Å, with the crystal's lattice held. The interstitial is neutral, since the crystal is a metal.", "The potential's own figures and the hops' lengths come from structures that the learned potential PET-OMat relaxed and DFT didn't. The potential was trained on PBE.", "Within one search, any second potential only recalculates the energies, with no atom moved, and its figures aren't given here.", "An element's sites are numbered in the order in which the structure lists them.", "The search follows a limited number of forms and hops, and can miss a lower path.", "Fixed settings of the search for hops, unless a run says otherwise: BFGS relaxes the defect's forms to 0.015 eV/Å or for 150 steps, whichever comes first. Each hop is first relaxed halfway along, in up to 5 of the roomiest ways past the atoms in between. Only hops that may bear on a barrier, and a few more, get a band, by one of those ways. Another way gets one only if its middle lies below that band's top, so a lower way can be missed. A band starts with 5 to 9 images between its ends, and has springs of 1 eV/Å² and the improved tangent. FIRE moves it to 0.3 eV/Å or for 25 steps, and then, with its top image climbing and looser limits for the others, to 0.04 eV/Å or for 80 steps. A band that passes a resting place is split there. A top image that hasn't settled is then moved on its own, by BFGS. A hop is given up if its ends relax to other places, if over 0.12 eV/Å is left on its top image, or if an atom jumps over 2.2 Å between images. In a larger cell BFGS relaxes each form and saddle to 0.01 eV/Å or for 110 steps, with a saddle kept from moving along its unstable mode, or along its band if none is found. It counts as lost there if its fastest atom's distance to one of its 4 nearest neighbours changes by over 0.3 Å. Any band still running 120 minutes into the search is stopped, and so is any relaxation at 180 minutes.", "Fixed settings of the denser bands in PET-OMat: up to 12 hops that still have no saddle, and may decide the easiest path or the barrier that was asked for, get such bands from two starts, and keep the lower. Those have 7 to 35 images between their ends, whatever number the run has set, and springs of 5 eV/Å². FIRE moves them whole for up to 250 steps, and only then do their top images climb, by BFGS. They are given up 220 minutes into the search, and in this potential the search's other two limits on time are 180 minutes longer than usual.", "Fixed settings of DFT's correction of a hop: it takes up to 10 quasi-Newton steps, which start from the potential's force constants and move no atom over 0.2 Å. They end once the next is predicted to change the energy by under 0.02 eV, or 0.06 after the last that is allowed, and that change is added. A saddle whose first forces reach 0.15 eV/Å (rms) is also tested by a step off it, if any step is left.", "The remaining notes are on the crystal's structure and ground state.", "r²SCAN puts the magnetic metals Cr, Fe and Co too low in energy beside many of their compounds, so one that has been made can seem unstable, most of all where that element is among its competing phases.", "r²SCAN can give a metal moments that are too large, or that the real one lacks, and can choose the wrong order."], "caution": "Some of these results are doubtful; see the notes after them.", "structure": {"cell": {"a": 2.887, "b": 3.994, "c": 7.982}, "sites": [["Co", "1a", 0, 0, 0], ["Co", "1c", 0, 0, 0.5], ["Co", "2r", 0, 0.5, 0.2565], ["Al", "1f", 0.5, 0.5, 0], ["Al", "2s", 0.5, 0, 0.2448], ["Ge", "1h", 0.5, 0.5, 0.5]], "relaxed_in": "r²SCAN", "starting_structure": "a calculated one from the Alexandria database"}, "values": {"barrier_eV": 0.05, "path_crosses_the_crystal": "along a", "hops_calculated_in_DFT": [{"between": "form A and form B", "length_Å": 0.94, "direction": "along a", "saddle_above_the_lowest_form_eV": 0.05}], "energy_above_the_lowest_form_eV": {"the form that turned up along a path": 0.0, "form A": 0.0, "form B": 0.05, "form C": 0.28, "form D": 0.38}, "by_the_learned_potential_alone": {"barrier_without_size_correction_eV": null, "energies_along_the_limiting_hop_without_size_correction_eV": [0.06, 0.07, 0.09, 0.1, 0.11, 0.12, 0.12]}}, "ground_state": {"method": "r²SCAN", "program": "dft", "energy_above_hull_meV_per_atom": 27, "magnetic_order": "antiferromagnetic"}, "notes_on_the_results": {"notes": ["As the potential relaxes it in this supercell, without DFT, the interstitial can rest in several forms. The lowest turned up only along one of the paths, and is at (0.50, 0.15, 0.50), with 2 Co at 2.05 Å, 1 Ge at 2.07 Å and 2 Al at 2.24 Å. Form A, which is 0.06 eV higher, is at (0.50, 0.00, 0.46), with 2 Co at 2.05 Å, 2 Al at 2.08 to 2.37 Å and 2 Ge at 2.21 to 2.25 Å. Form B, which is 0.12 eV higher, is a pair of Co atoms 1.97 Å apart, in place of one on a site of Co2. Form C, which is 0.17 eV higher, is a pair of Co atoms 1.95 Å apart, in place of one on a site of Co2. Form D, which is 0.22 eV higher, is a pair of Co atoms 1.97 Å apart, in place of one on a site of Co3.", "The limiting hop runs uphill nearly all the way, so the barrier is the interstitial's own energy at its upper end, from which it has next to no barrier against falling back. As the potential relaxes it, form A has equivalent places 0.7 Å apart, which the search counts as one. No saddle was sought for the step between them, so if the path needs that step, the barrier may be higher.", "The barrier isn't corrected for the strain between the defect and its periodic copies, which is often worth 0.1 eV. The potential's correction, from a cell of 320 atoms (16.0 Å), wasn't applied, since its energies shift there against each other by up to 0.35 eV, which is more than strain would explain, so the cell's size may matter more than usual. With the larger cell's energies, the potential's own barrier would go from 0.12 to 0.30 eV. No elastic band was run there, and its forms and saddles were only relaxed again, so one of them may have turned into another.", "In the potential the limiting hop only rises, with no saddle, so its top is the interstitial at its upper end.", "The supercell's net moment is 2.3 μB with the interstitial at rest, and 0.1 at the saddle, where the moving Co has 0.8. Each was started from one pattern of spins, and other states of the spins or orbitals, which weren't searched, could shift the barrier. Hops that differ only in the spins of their two sites count as one, so another of them may be lower.", "On the potential's interstitial and saddle, r²SCAN found forces of 0.12 eV/Å (rms). Relaxing them in r²SCAN moved atoms by up to 0.15 Å. That took 1 step for the interstitial and 1 step for the saddle.", "Of 19 candidate hops, the potential has a finished band for 12. The search dropped 4 of the 19 beforehand, for lying over about 5 eV halfway or for sliding to another resting place. With no correction for the cell's size, it has the limiting hop's top at 0.12 eV. The lowest hops that this calculation left to the potential are one from form C to form D, in which 3 atoms move together, by 1.43, 1.04 and 0.97 Å, with its top at 0.56 eV; one from form D to form D, in which 4 atoms move, but not in step, by 2.24, 2.24, 0.93 and 0.93 Å, at 0.77 eV; one from form D to form D, in which 3 atoms move, but not in step, by 2.01, 0.93 and 0.93 Å, at 0.77 eV. Those with no finished band include one from form A to form C, in which 2 atoms move, by 3.31 and 0.97 Å, whose roughly relaxed middle lies at 0.56 eV.", "Joining hops into one network in all three directions takes 0.89 eV, by a calculation that rests partly on structures which only the potential relaxed.", "The potential's own barrier has no value, since the interstitial's forms shift against each other by 0.35 eV between supercells of 64 and 320 atoms. Taken as they stand, its energies give 0.12 eV in this supercell. PET-OMat takes no spins as input, and learned mostly from parallel ones.", "The remaining notes are on the crystal's structure and ground state.", "In its magnetic order, a distortion strains the crystal by up to 1.4%, which is averaged out in the structure that is given."]}, "run_times": {"this_property": ["The learned potential PET-OMat, relaxations and nudged elastic bands for an interstitial's hops, then single points of the smaller cell in MACE-MPA-0 (65 atoms, at least 12 paths, minima and saddles relaxed again with 321 atoms): 40 min on 16 vCPUs (AMD EPYC).", "The learned potential PET-OMat, finite-difference Hessian to precondition DFT's steps, 6 runs (65 atoms): 39 to 57 s each on 4 vCPUs (AMD EPYC), summing to 5.0 min.", "r²SCAN single point, 13 runs (65 atoms, 72 k-points, spin-polarised): 2.7 to 6.9 min each on 16 vCPUs (AMD EPYC), summing to 54 min.", "Together these used 25 vCPU-hours."]}}